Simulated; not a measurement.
{"formula": "AlHCl4", "space_group": "C2/c", "property": "electric field gradients and quadrupole couplings", "method": {"name": "r²SCAN+rVV10", "program": "dft", "known_error": "In our tests on 74 crystals, 83 quadrupole couplings of various elements lay typically 10% from the measured ones, and within 25% four times in five, though small ones can be far off."}, "notes": ["The gradients are for atoms at rest. Vzz is the tensor's principal value of largest size. A coupling is the size of eQVzz/h, for the isotope's tabulated quadrupole moment Q (Stone, IAEA, INDC(NDS)-0833, 2021). A site's number counts its element's sites in the structure's order.", "Our tests had no ²H.", "The remaining notes are on the crystal's structure and ground state.", "The gap of a halide in r²SCAN+rVV10 is typically 25 to 35% too narrow, by our tests."], "caution": "Some of these results are doubtful; see the notes after them.", "structure": {"cell": {"a": 5.587, "b": 16.635, "c": 5.945, "beta": 94.29}, "sites": [["Al", "4e", 0, 0.0522, 0.25], ["H", "4e", 0, 0.6446, 0.25], ["Cl", "8f", 0.2291, 0.0484, 0.5875], ["Cl", "8f", 0.2481, 0.1515, 0.1196]], "relaxed_in": "r²SCAN+rVV10", "starting_structure": "a calculated one from the Alexandria database"}, "values": {"sites": {"Al": {"Vzz_1e21_V_per_m2": -0.62, "asymmetry": 0.04, "isotope": "27Al", "quadrupole_coupling_size_MHz": 2.19, "highest_NQR_line_MHz": 0.657}, "H": {"Vzz_1e21_V_per_m2": 0.52, "asymmetry": 0.08, "isotope": "2H", "quadrupole_coupling_size_MHz": 0.036, "highest_NQR_line_MHz": 0.028}, "Cl1": {"Vzz_1e21_V_per_m2": -11.7, "asymmetry": 0.67, "Vzz_axis": "at 90° to its shortest bond (to Al)", "isotope": "35Cl", "quadrupole_coupling_size_MHz": 23.1, "highest_NQR_line_MHz": 12.4}, "Cl2": {"Vzz_1e21_V_per_m2": -14.2, "asymmetry": 0.92, "Vzz_axis": "at 89° to the line to its nearest atom, an H", "isotope": "35Cl", "quadrupole_coupling_size_MHz": 28.1, "highest_NQR_line_MHz": 15.9}}}, "ground_state": {"method": "r²SCAN+rVV10", "program": "dft", "energy_above_hull_meV_per_atom": 61, "magnetic_order": "none"}, "notes_on_the_results": {"notes": ["By Löwdin's projections, Cl1's p orbital along the axis of Vzz holds 1.93 electrons, and the two across it 1.74 each on average; Cl2's p orbital along the axis of Vzz holds 1.96 electrons, and the two across it 1.69 each on average. These counts move charge from anions to cations, so they compare only between sites with like neighbours, and to about 0.03 electron. In our tests such counts followed large changes of a gradient, but not always those of about 10%.", "Where the asymmetry is near 1, Vzz's sign and axis say little."]}, "run_times": {"this_property": ["r²SCAN+rVV10 single point with electric field gradients (12 atoms, 192 k-points): 12 s on 16 vCPUs (Intel Xeon).", "r²SCAN+rVV10 single point (12 atoms, 192 k-points): 10 s on 16 vCPUs (Intel Xeon).", "Together these used 5.9 vCPU-minutes."]}}